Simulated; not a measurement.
{"formula": "Y8IrZn2", "space_group": "C2/m", "property": "magnetic ground state among collinear orders", "method": {"name": "r²SCAN", "program": "dft", "known_error": "On metals with no moment on V to Ni or in an f shell in our tests, it told rightly whether a magnet has a net moment or is an antiferromagnet in 4 of 7, gave moments to 7 of 18 that have no magnetic order, and made weak magnets' moments several times too large. Its competing phases and elements may have used any of our builds. Put on one zero, their energies agreed within 0.13 meV per atom in nine of ten, but about one magnetic run in fifty ended in another state."}, "notes": ["The moments are spins alone, and a site's is that within a sphere whose radius is about 0.4 of its atom's shortest bond.", "A label such as Y1 counts that element's sites, in the structure's order.", "The values with spin–orbit coupling rest on a further run, with no atom moved and the spins started along c. All the others leave it out.", "The polarisation is averaged over about 0.1 eV."], "caution": "Some of these results are doubtful; see the notes after them.", "values": {"magnetic_order": "ferromagnetic", "kind_of_order_is_decided_in_this_method": false, "net_moment_μB_per_formula_unit": 0.34, "magnetisation_T": 0.013, "site_moments_μB": {"Y1": 0.06}, "spin_polarisation_at_fermi_level_percent": 1, "with_spin_orbit": {"net_spin_moment_μB_per_formula_unit": 0.34}, "without_it_on_the_same_k_points": {"net_spin_moment_μB_per_formula_unit": 0.32}, "list_of_orders": [{"order": "parallel spins", "energy_meV_per_magnetic_atom": 0}, {"order": "no moments", "energy_meV_per_magnetic_atom": 3.2}]}, "structure": {"cell": {"a": 17.658, "b": 5.122, "c": 6.721, "beta": 105.14}, "sites": [["Y", "4i", 0.0878, 0, 0.4337], ["Y", "4i", 0.1598, 0, 0.9681], ["Y", "4i", 0.2979, 0, 0.676], ["Y", "4i", 0.4705, 0, 0.2095], ["Ir", "2a", 0, 0, 0], ["Zn", "4i", 0.3114, 0, 0.2675]], "relaxed_in": "r²SCAN", "starting_structure": "a calculated one from the Alexandria database"}, "ground_state": {"method": "r²SCAN", "program": "dft", "energy_above_hull_meV_per_atom": 49}, "notes_on_the_results": {"notes": ["By their coarse meshes of k-points, the list's energies can be several meV off.", "The magnetic order is undecided, since the lowest states are too close to rank with confidence. One of them has no moments, and the values are for another. DFT often gives a metal weak moments that the real one lacks, so this one's may not be real.", "No state is clearly lower than this one, of those found from seven collinear starts. The list's distances and energies, per magnetic atom, are from rougher runs with fewer k-points, on the structure relaxed from parallel spins. With the full k-points, and relaxed only where that promised a gain, the best other state lies 2.1 meV per magnetic atom higher. One rougher run, whose opposed spins are slight within the atomic spheres, ended 1.2 meV per magnetic atom below parallel spins, and isn't counted among the other states. The atoms that count as magnetic here are 1/4 of the Y."]}}